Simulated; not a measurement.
{"formula": "La2Pt6AlGe", "space_group": "C2/m", "property": "plasma frequency and Fermi velocity", "method": {"name": "r²SCAN", "program": "The DFT code and BoltzTraP2 26.3.1", "known_error": "In our tests on 28 metals, its plasma frequencies missed the measured ones by 13% in the median and were mostly too high, most of all in the magnets Fe and FeSn, at 1.7 and 2.6 times the measured."}, "notes": ["BoltzTraP2 interpolated the bands from 779 irreducible k-points. The sums over the Fermi surface are at 300 K, without spin–orbit coupling. The plasma frequency is Drude's, unscreened. All electrons are taken to have one mean free path λ, which isn't calculated. Correlations that make electrons heavier are left out."], "structure": {"cell": {"a": 11.979, "b": 5.487, "c": 8.426, "beta": 132.38}, "sites": [["La", "4i", 0.2526, 0, 0.799], ["Pt", "4i", 0.248, 0, 0.3822], ["Pt", "8j", 0.0047, 0.2514, 0.2528], ["Al", "2a", 0, 0, 0], ["Ge", "2d", 0, 0.5, 0.5]], "relaxed_in": "r²SCAN", "starting_structure": "a calculated one from the Alexandria database"}, "values": {"plasma_frequency_eV": 2.92, "rms_fermi_velocity_1e5_m_per_s": 4.71, "resistivity_times_mean_free_path_1e-16_ohm_m2": 29.0, "lowest_plasma_frequency_eV": 2.47, "highest_plasma_frequency_eV": 3.5, "resistivity_times_mean_free_path_along_best_axis_1e-16_ohm_m2": 22.5, "resistivity_times_mean_free_path_along_worst_axis_1e-16_ohm_m2": 37.9}, "ground_state": {"method": "r²SCAN", "program": "dft", "energy_above_hull_meV_per_atom": 93, "magnetic_order": "none"}, "notes_on_the_results": {"notes": ["The plasma frequency is 3.50 eV at 3° from c, 2.68 at 3° from the normal to the bc plane and 2.47 along b, with a root mean square of 2.92. On their own k-mesh, these sums have 0.30 states per eV and atom at the Fermi level.", "The resistivity times λ is 22.5 × 10⁻¹⁶ Ω m² at 2° from c, 30.5 at 2° from the normal to the bc plane and 37.9 along b, with a harmonic mean of 29.0."]}, "run_times": {"this_property": ["r²SCAN single point with band energies, 5 runs (10 atoms, 245 k-points): from 15 s (bands at 106 k-points) to 49 s (bands at 320 k-points) on 16 vCPUs, summing to 2.2 min.", "BoltzTraP2, band interpolation and Boltzmann transport, 3 runs (10 atoms, 4 bands): from 3 s (106 irreducible k-points) to 5 s (779 irreducible k-points) on 4 vCPUs (AMD EPYC), summing to 11 s.", "Together these used 36 vCPU-minutes."]}}